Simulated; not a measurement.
{"formula": "Zr2Rh", "space_group": "I4/mmm", "property": "relaxed structure and formation energy", "method": {"name": "r²SCAN", "program": "dft", "known_error": "On alloys and other crystals with few anions or none in our tests, it missed measured formation enthalpies by 0.05 eV per atom and volumes by 1.5% on average. Its competing phases and elements may have used any of our builds. Put on one zero, their energies agreed within 0.13 meV per atom in nine of ten, but about one magnetic run in fifty ended in another state."}, "notes": ["A learned potential took the relaxation's first steps, and DFT finished it. No distortion of lower symmetry was looked for, except any that an order of spins or orbitals brings, so the crystal may be unstable against one.", "The hull is built from a list of measured and predicted phases of these elements, in the same method. Most of those were relaxed by a learned potential and then loosely by DFT, which in a few left the potential's cell as it was.", "In our tests the cohesive energies of 22 transition metals missed by 0.4 eV per atom on average, and a compound carries its elements' errors in proportion.", "The states at the Fermi level are averaged over about 0.1 eV.", "The formation energy is relative to ω-Zr (lower in r²SCAN than its usual form) and fcc Rh."], "structure": {"cell": {"a": 3.302, "c": 10.598}, "sites": [["Zr", "4e", 0, 0, 0.3457], ["Rh", "2a", 0, 0, 0]], "relaxed_in": "r²SCAN", "before_relaxation": {"source": "a calculated one from the Alexandria database", "space_group": "I4/mmm", "cell": {"a": 3.323, "c": 10.598}, "sites": [["Zr", "4e", 0, 0, 0.3453], ["Rh", "2a", 0, 0, 0]]}}, "values": {"formation_energy_eV_per_atom": -0.592, "energy_above_hull_meV_per_atom": 0, "cohesive_energy_eV_per_atom": 6.2, "band_gap_eV": 0.0, "states_at_fermi_level_per_eV_per_atom": 0.73, "unenhanced_sommerfeld_coefficient_mJ_per_K2_per_mol_of_atoms": 1.72, "density_g_per_cm3": 8.2, "volume_Å3_per_atom": 19.26, "magnetic_order": "none", "dimensions_of_bonding": 3, "is_polar": false, "nearest_neighbours_Å": {"Zr–Rh": 2.85}, "neighbours": {"Zr": "4 Rh at 2.85 Å and 9 Zr (4 at 3.09, 1 at 3.27 and 4 at 3.30 Å)", "Rh": "8 Zr at 2.85 Å and 4 Rh at 3.30 Å"}, "lowest_mixture_of_other_formulas": [{"formula": "Zr7Rh3", "space_group": "P6_3mc", "share_of_atoms": 0.833, "formation_energy_eV_per_atom": -0.532, "structure_is_from": "Alexandria"}, {"formula": "ZrRh", "space_group": "Pnma", "share_of_atoms": 0.167, "formation_energy_eV_per_atom": -0.871, "structure_is_from": "the Materials Project"}], "energy_above_that_mixture_meV_per_atom": -3}, "measured": ["Measured on RhZr2 (CuAl2 type): band gap 0 eV (a metal, no gap).", "Measured on Zr2Rh (I4/mcm): band gap 0 eV (a metal, no gap)."], "notes_on_the_results": {"notes": ["Another structure of this formula, a measured one (COD 1524522) in space group I4/mcm, lies 7 meV per atom above the crystal.", "The relaxed crystal is itself among the listed phases, one built by analogy with a form of Ti₂Rh.", "No lower state came from starting with parallel or opposed spins."]}, "run_times": {"relaxation_and_ground_state": ["The learned potential PET-MAD, first guess at the structure, which DFT may not use (3 atoms): 11 s on 4 vCPUs (Intel Xeon).", "r²SCAN single point, 8 runs: from 4 s (3 atoms, 576 k-points, spin-polarised, light settings) to 12 s (6 atoms, 288 k-points, spin-polarised, light settings) on 4 vCPUs (AMD EPYC), summing to 56 s.", "r²SCAN relaxation (3 atoms, 800 k-points, 5 steps): 7 s on 4 vCPUs (AMD EPYC).", "r²SCAN relaxation (3 atoms, 4,000 k-points, 6 steps): 14 s on 16 vCPUs (AMD EPYC).", "r²SCAN single point with band energies (3 atoms, 800 k-points, bands at 348 k-points): 9 s on 4 vCPUs (AMD EPYC).", "Together these used 9.3 vCPU-minutes."]}}